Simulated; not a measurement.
{"formula": "Cu2GaAlTe4", "space_group": "I-4", "property": "point defect", "of": {"defect": "Ga on Cu's site", "site": ["Cu", "2a", 0, 0, 0]}, "method": {"name": "HSE06 supercell at one k-point, with the atoms held where r²SCAN+rVV10 left them after a search in PBEsol, and corrected for its size", "program": "VASP 6.6.1, with our DFT code for the band gap and the permittivities, and pydefect 0.10.1 for the correction", "known_error": "This sort of defect wasn't checked systematically, but donors' levels deeper than 0.1 eV were 0.3 eV from measured ones on average, and anion vacancies' 0.5 eV."}, "notes": ["The remaining notes are on the crystal's structure and ground state.", "r²SCAN+rVV10 puts Cu's and Ag's filled d levels too high, so such a compound's gap is typically 0.6 to 1.1 eV too narrow, and can close.", "With spin–orbit coupling a gap in r²SCAN+rVV10 is usually too narrow, so it needn't be nearer the real one than the gap without."], "caution": "Some of these results are doubtful; see the notes after them.", "structure": {"cell": {"a": 6.009, "c": 11.95}, "sites": [["Cu", "2a", 0, 0, 0], ["Cu", "2c", 0, 0.5, 0.25], ["Ga", "2b", 0, 0, 0.5], ["Al", "2d", 0, 0.5, 0.75], ["Te", "8g", 0.2395, 0.2497, 0.1253]], "relaxed_in": "r²SCAN+rVV10", "starting_structure": "a calculated one from the Open Quantum Materials Database"}, "values": {"host_band_gap_eV": 1.59, "stable_charges": [2, 0], "further_charges_may_be_stable": true, "transition_levels": [{"charges": "+2/0", "above_valence_band_eV": 0.72, "below_conduction_band_eV": 0.87}]}, "ground_state": {"method": "r²SCAN+rVV10", "program": "our DFT code", "energy_above_hull_meV_per_atom": 1, "magnetic_order": "none"}, "notes_on_the_results": {"notes": ["Charges from +2 to 0 were calculated, in a supercell of 48 atoms whose images lie 11.2 Å apart. There, at one mean-value k-point, away from Γ, VASP relaxed ten defect structures with PBEsol, and then, with r²SCAN+rVV10, the best at each charge that the defect held. A relaxation stops, often at its first step in the second functional, once it is predicted to gain under 4 meV more in the first or 8 meV in the second, and that gain is counted. One that runs out of steps may have up to 50 meV left. The size correction (after Kumagai and Oba) uses a static permittivity of 11.4 to 12.0 by axis. Of two sites it is on the one that is lowest at a charge of +2, by 0.01 eV in PBEsol. Its other charges were started only there, and on another site its levels may differ.", "VASP then ran HSE06 on four of the defect's structures and on the perfect cell, with the atoms held. Those are the states that were stable in r²SCAN or might become so, and the hybrid hasn't tested any other charge. The valence-band top is the perfect cell's highest level, moved by r²SCAN's step from its k-point to the true top, and the gap of 1.6 eV is HSE06's by our DFT code. These values leave out spin–orbit coupling, which narrows the ground state's gap by 0.16 eV.", "As the Fermi level rises through the gap, the defect's charge goes from +2 to 0. (+2/0) lies 0.72 eV above the valence-band top and 0.87 eV below the conduction-band bottom. It takes more than one electron at once (negative U), and there the charge +1 lies 0.16 eV higher. No negative state was found to be stable in the gap.", "Counting from the valence-band top, the study from r²SCAN+rVV10's energies, in the same gap, has (+2/0) at 0.70 eV.", "At a charge of +2, it has 4 Te at 2.64 Å, where Cu had 4 Te at 2.56 Å. At a charge of 0, it has 1 Cu at 2.67 Å, 3 Te at 2.78 to 2.92 Å, 1 Al at 2.84 Å and 1 Ga at 2.93 Å, where Cu had 4 Te at 2.56 Å (of which 1 Te is now 4.50 Å away), and lies 2.1 Å off the site.", "No run was made at a negative charge, since the search stops where PBEsol shows no level of the defect's own for more electrons, so such a state isn't ruled out.", "At a charge of 0 it has moved so far that it is really an interstitial beside a vacancy. Only the nearest neighbours are listed, so longer bonds may be left out."]}, "run_times": {"this_property": ["Our DFT code, r²SCAN single point, 2 runs (8 atoms): 13 s (4×4×4 k-mesh) and 22 s (200 k-points) on 4 vCPUs.", "Our DFT code, r²SCAN single point with band energies, 3 runs (8 atoms): from 12 s (5×5×5 k-mesh, bands at 4 k-points) to 27 s (4×4×4 k-mesh, bands at 62 k-points) on 4 vCPUs (AMD EPYC), summing to 55 s.", "Our DFT code, HSE06 single point with band energies (8 atoms, 75 k-points, bands at 4 k-points): 96 s on 16 vCPUs (AMD EPYC).", "Our DFT code, r²SCAN DFPT Γ-point phonons, permittivity and Born charges with their ground state (8 atoms, 5×5×5 k-mesh, 8×8×8 k-mesh for the density and further k-points of its own for the field's response): 89 s on 16 vCPUs (AMD EPYC).", "pydefect, finite-size charge corrections, 18 runs: 2 to 3 s each on 4 vCPUs, summing to 44 s.", "Its runs, timed or not, include those on the perfect crystal, and the semilocal search for the defect's structures."]}}